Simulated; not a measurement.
{"formula": "Ta4VMn5", "space_group": "P4/mmm", "property": "magnetic moments under pressure", "method": {"name": "r²SCAN, from cells of slightly less and more volume with the shape and atoms relaxed, at 0 K", "program": "dft", "known_error": "In our tests of r²SCAN on three strongly magnetic metals, the net moment's fall with pressure was within 12% of the measured one in two of them, but three times too small in YFe₂, and in 29 crystals whose d ln m/d ln V was 1 or more, another meta-GGA found no magnetic order in half, and typically differed by a factor of two in the rest."}, "notes": ["The values leave out spin–orbit coupling.", "The remaining notes are on the crystal's structure and ground state.", "r²SCAN can give a metal moments that are too large, or that the real one lacks, and can choose the wrong order."], "caution": "Some of these results are doubtful; see the notes after them.", "values": {"log_moment_slope_with_log_volume": 3.62, "hydrostatic_bulk_modulus_GPa": 173}, "structure": {"cell": {"a": 3.043, "c": 15.236}, "sites": [["Ta", "2g", 0, 0, 0.2011], ["Ta", "2g", 0, 0, 0.4003], ["V", "1a", 0, 0, 0], ["Mn", "1d", 0.5, 0.5, 0.5], ["Mn", "2h", 0.5, 0.5, 0.0943], ["Mn", "2h", 0.5, 0.5, 0.2994]], "relaxed_in": "r²SCAN", "starting_structure": "a calculated one from the Alexandria database"}, "ground_state": {"method": "r²SCAN", "program": "dft", "energy_above_hull_meV_per_atom": 43, "magnetic_order": "ferrimagnetic"}, "notes_on_the_results": {"notes": ["With 2% less and more volume (steps of 0.02 in ln V), and the shape and atoms relaxed, in the same magnetic order, the pressure changes by +3.45 and −3.47 GPa, which is a bulk modulus of 173 GPa. Each 1% of volume changes a by 0.29% and c by 0.41%.", "The integral of the spin density's size, which is 0.87 μB per atom, changes by −8.47% when squeezed and by +6.02% when stretched, so d ln m/d ln V is 3.62. The net moment changes by −0.216 and +0.110 μB per formula unit.", "Its elastic constants didn't settle whether the structure is mechanically stable, and these results are for it with its symmetry kept."]}, "run_times": {"this_property": ["r²SCAN relaxation in a fixed cell, 7 runs (10 atoms, 676 k-points, spin-polarised): from 21 s (3 steps) to 48 s (4 steps) on 16 vCPUs, summing to 3.5 min."]}}